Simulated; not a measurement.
{"formula": "Ca2MnNi4As3", "space_group": "P-4m2", "property": "relaxed structure and formation energy", "method": {"name": "r²SCAN", "program": "dft", "known_error": "On magnetic metals in our tests, it missed measured formation enthalpies by 0.08 eV per atom and volumes by 2% on average. Its competing phases and elements may have used any of our builds. Put on one zero, their energies agreed within 0.13 meV per atom in nine of ten, but about one magnetic run in fifty ended in another state."}, "notes": ["A learned potential took the relaxation's first steps, and DFT finished it. No distortion of lower symmetry was looked for, except any that an order of spins or orbitals brings, so the crystal may be unstable against one.", "The hull is built from a list of measured and predicted phases of these elements, in the same method. Most of those were relaxed by a learned potential and then loosely by DFT, which in a few left the potential's cell as it was.", "In our tests the cohesive energies of 22 transition metals missed by 0.4 eV per atom on average, and a compound carries its elements' errors in proportion.", "The states at the Fermi level are averaged over about 0.1 eV.", "A label such as Ni1 counts that element's sites, in the structure's order.", "Our list of phases has no other structure of this formula, so none was compared.", "r²SCAN can give a metal moments that are too large, or that the real one lacks, and can choose the wrong order."], "structure": {"cell": {"a": 4.033, "c": 9.805}, "sites": [["Ca", "2g", 0, 0.5, 0.2575], ["Mn", "1a", 0, 0, 0], ["Ni", "1c", 0.5, 0.5, 0.5], ["Ni", "1d", 0, 0, 0.5], ["Ni", "2g", 0, 0.5, 0.8682], ["As", "1b", 0.5, 0.5, 0], ["As", "2g", 0, 0.5, 0.631]], "relaxed_in": "r²SCAN", "before_relaxation": {"source": "a calculated one from the Alexandria database", "space_group": "P-4m2", "cell": {"a": 4.025, "c": 10.038}, "sites": [["Ca", "2g", 0, 0.5, 0.2557], ["Mn", "1a", 0, 0, 0], ["Ni", "1c", 0.5, 0.5, 0.5], ["Ni", "1d", 0, 0, 0.5], ["Ni", "2g", 0, 0.5, 0.8648], ["As", "1b", 0.5, 0.5, 0], ["As", "2g", 0, 0.5, 0.6317]]}}, "values": {"formation_energy_eV_per_atom": -0.654, "energy_above_hull_meV_per_atom": 57, "cohesive_energy_eV_per_atom": 4.12, "band_gap_eV": 0.0, "states_at_fermi_level_per_eV_per_atom": 0.54, "unenhanced_sommerfeld_coefficient_mJ_per_K2_per_mol_of_atoms": 1.28, "density_g_per_cm3": 6.19, "volume_Å3_per_atom": 15.95, "magnetic_order": "antiferromagnetic", "kind_of_order_is_decided_in_this_method": true, "net_moment_μB_per_formula_unit": 0.0, "dimensions_of_bonding": 3, "is_polar": false, "nearest_neighbours_Å": {"Ni–As": 2.33, "Mn–Ni": 2.4, "Ca–As": 3.05}, "neighbours": {"Ca": "6 As (4 at 3.05 and 2 at 3.23 Å), 8 Ni (4 at 3.11 and 4 at 3.12 Å) and 2 Mn at 3.23 Å [CaAs₆ trigonal prism; 1 more As at 3.66 Å]", "Mn": "4 Ni at 2.40 Å and 4 As at 2.85 Å", "Ni1 and Ni2": "4 As at 2.39 Å and 4 Ni at 2.85 Å [NiAs₄ tetrahedron, angles 107 to 115°]", "Ni3": "3 As (1 at 2.33 and 2 at 2.40 Å) and 2 Mn at 2.40 Å [NiAs₃, flat, with angles of 115 and 123°]", "As1": "4 Ni at 2.40 Å, 4 Mn at 2.85 Å and 4 Ca at 3.23 Å", "As2": "5 Ni (1 at 2.33 and 4 at 2.39 Å) and 4 Ca at 3.05 Å"}, "lowest_mixture_of_other_formulas": [{"formula": "CaNi3As2", "space_group": "C2/m", "share_of_atoms": 0.567, "formation_energy_eV_per_atom": -0.635, "structure_is_from": "Alexandria"}, {"formula": "Ca2MnAs2", "space_group": "Ibam", "share_of_atoms": 0.25, "formation_energy_eV_per_atom": -1.173, "structure_is_from": "our own calculations"}, {"formula": "MnNi3", "space_group": "Pm-3m", "share_of_atoms": 0.156, "formation_energy_eV_per_atom": -0.203, "structure_is_from": "the Materials Project"}, {"formula": "CaMn2As2", "space_group": "P-3m1", "share_of_atoms": 0.028, "formation_energy_eV_per_atom": -0.918, "structure_is_from": "the Materials Project"}], "energy_above_that_mixture_meV_per_atom": 57}, "notes_on_the_results": {"notes": ["Through its 6 As, Ca shares faces with 2 Ca, edges with 2 Ca, 2 Mn and 9 Ni, and corners with 8 Ca (Ca–As–Ca 128 to 138°), 4 Mn and 10 Ni. Through its 4 As, Mn shares edges with 4 Ca, 4 Mn and 4 Ni, and corners with 8 Ca, 4 Mn (Mn–As–Mn 180°) and 8 Ni. Through their 4 As, Ni1 and Ni2 each share edges with 4 Ca and 4 Ni, and corners with 8 Ca and 8 Ni (Ni–As–Ni 115 to 122°). Through its 3 As, Ni3 shares edges with 5 Ca and 2 Mn, and corners with 2 Ca, 4 Mn and 10 Ni (Ni–As–Ni 107 to 122°).", "The formation energy is relative to fcc Ca, antiferromagnetic δ-Mn (lower in r²SCAN than its usual form), ferromagnetic fcc Ni and black As (not its usual form)."]}, "run_times": {"relaxation_and_ground_state": ["The learned potential PET-OMat, first guess at the structure, which DFT may not use (10 atoms): 7 s on 4 vCPUs (Intel Xeon).", "r²SCAN single point (10 atoms, 64 k-points, spin-polarised): 3.4 min on 4 vCPUs (AMD EPYC).", "r²SCAN relaxation, 2 runs (spin-polarised, 5 steps): 25 s (10 atoms, 256 k-points) and 48 s (20 atoms, 128 k-points) on 16 vCPUs (AMD EPYC).", "r²SCAN single point, 8 runs (spin-polarised): from 20 s (20 atoms, 147 k-points, light settings) to 1.9 min (40 atoms, 128 k-points, light settings) on 16 vCPUs (AMD EPYC), summing to 5.3 min.", "r²SCAN single point, 4 runs (10 atoms, spin-polarised, light settings): from 32 s (294 k-points) to 53 s (512 k-points) on 4 vCPUs (AMD EPYC), summing to 2.6 min.", "r²SCAN single point with band energies (20 atoms, 294 k-points, bands at 88 k-points, spin-polarised): 76 s on 16 vCPUs (AMD EPYC).", "Together these used 2.5 vCPU-hours."]}}